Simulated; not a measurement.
{"formula": "ScZrNi4In2", "space_group": "P-6m2", "property": "optical response and colour of a metal", "method": {"name": "r²SCAN", "program": "dft", "known_error": "In our tests on 21 metals, its reflectance near 633 nm missed the measured one by 4 percentage points in the median, but by 19 to 28 in copper, TiN and AuAl₂, and in an earlier test by 38 in VN."}, "notes": ["The spectrum is that of independent particles, without local fields or spin–orbit coupling. The free electrons' damping isn't calculated, but taken as 0.1 eV. The transitions between bands are smeared by 0.1 eV, and their lifetimes, which would smooth peaks and dips, are left out.", "A reflectance is a flat surface's at normal incidence, and the colour is that of its mirror reflection in daylight. They and ε are means over polarisations. The film is free-standing and has that mean ε, and the sunlight is AM1.5G. The sphere is far smaller than the wavelength, and a value for a range is a mean over photon energy. The dip is the lowest clear local minimum from 390 to 750 nm, and its place is only rough.", "The lowest plasmon is taken as the first energy at which ε₁ rises through zero with an ε₂ under 2, or under 5 if that zero is sharp. The strongest peak of energy loss can lie far higher. Over 8 eV ε₁ often grazes zero, so the plasmon can be many eV wide, and another zero could have counted. Its energy hasn't been tested against measurement."], "structure": {"cell": {"a": 4.294, "c": 7.942}, "sites": [["Sc", "1a", 0, 0, 0], ["Zr", "1d", "1/3", "2/3", 0.5], ["Ni", "2g", 0, 0, 0.3431], ["Ni", "2h", "1/3", "2/3", 0.1612], ["In", "2i", "2/3", "1/3", 0.2445]], "relaxed_in": "r²SCAN", "starting_structure": "a calculated one from the Open Quantum Materials Database"}, "values": {"unscreened_plasma_energy_of_free_electrons_eV": 4.22, "least_unscreened_plasma_energy_over_polarisations_eV": 3.87, "polarisation_of_plasmon_and_onset": "across c", "lowest_plasmon_eV": 13.29, "interband_onset_eV": null, "reflectance_percent": {"450 nm": 47, "550 nm": 42, "633 nm": 40, "650 nm": 43}, "permittivity_at_633_nm": {"ε1": 1.5, "ε2": 11}, "dip_in_reflectance": {"wavelength_nm": 600, "reflectance_percent": 40}, "interband_ε2": {"0.5 eV": 45, "0.75 eV": 32, "1 eV": 30, "1.25 eV": 24, "1.5 eV": 17, "2 eV": 11, "3 eV": 15, "5 eV": 7.5}, "colour_CIELAB": {"L*": 71, "a*": -1, "b*": -6, "C*": 6}, "sunlight_absorbed_by_an_opaque_piece_percent": 44, "daylight_through_a_10_nm_film_percent": 34, "width_of_hyperbolic_range_eV": 0.0, "absorption_of_a_small_sphere_in_water_um2_per_um3": {"400 to 700 nm": 15, "700 to 1350 nm": 7.2}, "mean_interband_ε2_from_800_to_2500_nm": 28}, "ground_state": {"method": "r²SCAN", "program": "dft", "energy_above_hull_meV_per_atom": 41, "magnetic_order": "none"}, "notes_on_the_results": {"notes": ["The free electrons' plasma energy is 4.22 eV (4.4 across c and 3.9 along c). The plasmon is given for light polarised across c, where the crystal conducts best. That polarisation's ε₁ first rises through zero at 1.93 eV, but with an ε₂ of 12 that is too damped to count as a plasmon. The lowest zero that is sharp, or has little loss, is the plasmon at 13.29 eV.", "Up to 8 eV, the mean ε₂ of the transitions between bands has local peaks of 16 at 3.2 eV and 6.4 at 7.4 eV. For light polarised across c, the ε₂ of the transitions between bands is already over 1 at 0.3 eV, the lowest energy that is looked at, so no onset is given. A clear window, in which it stays under 1 just above the plasmon, is looked for only where the plasmon lies under 5 eV.", "At 633 nm, by axis, ε is 0.63 + 12i across c and 3.2 + 8.2i along c. Depending on the polarisation, it reflects 44% across c and 33% along c, a contrast of 11 points.", "Between 0.5 and 5 eV, a small sphere of it in water absorbs with its most prominent peak at 1.88 eV, where its cross-section for each volume is 17 μm² per μm³ and ε is 0.97 + 8.7i for the polarisation that absorbs most. By 5 eV that cross-section has risen further, to 69. The sphere's plasmon needs ε₁ near −3.5 and a small ε₂.", "From 7.12 eV to 7.31 eV, ε₁ is negative for one polarisation and positive for another, and that is the widest of several such stretches. But to count as hyperbolic it has to be larger in size than ε₂ in both, and no such range is 0.05 eV wide. Within that stretch it comes nearest at 7.20 eV, where ε is 0.27 + 5.3i across c and −1.6 + 4.3i along c."]}, "run_times": {"this_property": ["r²SCAN single point with independent-particle optics (8 atoms, 600 k-points, 131 bands, k·p interpolation between the k-points): 81 s on 4 vCPUs (AMD EPYC)."]}}